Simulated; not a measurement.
{"formula": "YAsS4", "space_group": "P-1", "property": "Bader charges", "method": {"name": "r²SCAN+rVV10, with Bader's analysis of the density", "program": "our DFT code", "known_error": "In our tests on over 100 crystals, our DFT code's and VASP's mean charges of an element differed by 0.01 e in the median, and by about 0.3 e at most, in perchlorates, where our DFT code's match a calculation with all the electrons."}, "notes": ["Sites are numbered by element in the order of the structure's list, and are given only where an element's atoms differ by 0.05 e or more.", "A Bader charge is not an oxidation state: in a salt it's usually smaller, and in an alloy it also counts how the atoms share the space.", "Our own script averages the atoms' charges, and gives any maximum of the density on a bond between two like atoms of a non-metal or metalloid to those atoms.", "The remaining notes are on the crystal's structure and ground state.", "The gap in r²SCAN+rVV10 is typically 20 to 30% too narrow, by our tests."], "values": {"mean_charges_e": {"Y": 2.04, "As": 1.17, "S": -0.8}, "charges_of_unlike_sites_e": {"S1": -0.84, "S2": -0.83, "S3": -0.85, "S4": -0.7}, "mean_basin_volumes_Å3": {"Y": 14.7, "As": 14.0, "S": 29.6}}, "structure": {"cell": {"a": 6.577, "b": 6.656, "c": 6.823, "alpha": 85.2, "beta": 87.94, "gamma": 81.31}, "sites": [["Y", "2i", 0.2066, 0.2015, 0.0695], ["As", "2i", 0.3087, 0.7633, 0.7933], ["S", "2i", 0.079, 0.0348, 0.7386], ["S", "2i", 0.115, 0.5279, 0.7682], ["S", "2i", 0.3991, 0.7744, 0.0984], ["S", "2i", 0.4215, 0.2607, 0.3897]], "relaxed_in": "r²SCAN+rVV10", "starting_structure": "a calculated one from the Alexandria database"}, "ground_state": {"method": "r²SCAN+rVV10", "program": "our DFT code", "energy_above_hull_meV_per_atom": 67, "magnetic_order": "none"}, "run_times": {"this_property": ["Our DFT code, r²SCAN+rVV10 single point with Bader charges (12 atoms, 144 k-points): 13 s on 16 vCPUs (AMD EPYC)."]}}